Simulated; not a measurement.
{"formula": "La3YO6", "space_group": "R-3", "property": "core-level shift in X-ray photoemission", "of": {"line": "La 3d", "reference": "fcc lanthanum, in space group 225"}, "method": {"name": "r²SCAN without spin–orbit coupling, with a core electron taken out of one atom in a supercell of 40 atoms, and the valence electrons relaxed (ΔSCF). Our own script subtracts the reference crystal's result", "program": "VASP 6.6.1, with our DFT code and pydefect 0.10.1 for a charged supercell's images", "known_error": "We have set no line of La against a measurement, and it may miss by more than other elements' did. In our tests on 16 lines of oxides with a gap, 11 shifts were 0.4 to 1.5 eV above the measured ones, by 1.1 on average, and the others, which were Ti's and those of the narrow-gap Bi₂O₂Se, were up to 0.8 below them."}, "notes": ["The hole leaves the supercell charged. The screening part includes a correction of +0.59 eV for its periodic images, with the electrons' permittivity of 3.9 to 4.0 that our DFT code gives in r²SCAN.", "Counted from the valence band's top, as the known error's measurements of such crystals are too, a shift tells as much of that top as of the atom's charge. Counted from the Fermi level, as most spectra are, the line would lie higher by up to that top's real distance from the conduction band. The top is r²SCAN's, whose error differs between kinds of state, so a small shift between two crystals with unlike tops may be the functional's.", "A real line of La is often split, since a hole can change the filling of the f shell or couple to it, and this gives only one energy for it. The shell needn't screen the hole here as it does in the reference, which can itself shift the line by 1 eV or more. In our tests, a second code's shift was 0.7 eV lower than VASP's for La in LaN, and 1.2 for Ce in CeO₂.", "A positive shift is a higher binding energy than the reference's. The initial-state part is from the level's depth in the ground state, and the screening part is positive where the hole is screened less well than in the reference. Satellites, vibrations and surfaces are left out.", "The level's depth is from the crystal's own cell, and the screening part from two runs of the supercell with the same settings, with the hole and without. There the hole's atom is a species of its own, and the others may have softer PAW files.", "The reference was calculated at its structure as relaxed in r²SCAN.", "The remaining notes are on the crystal's structure and ground state.", "The gap in r²SCAN is typically 20 to 30% too narrow, by our tests."], "caution": "The crystal's structure or ground state is in some doubt; see the notes after the results.", "structure": {"cell": {"a": 10.145, "c": 11.787}, "sites": [["La", "18f", 0.0384, 0.2661, 0.2089], ["Y", "3a", 0, 0, 0], ["Y", "3b", 0, 0, 0.5], ["O", "18f", 0.0274, 0.1845, 0.8776], ["O", "18f", 0.0303, 0.2121, 0.4056]], "relaxed_in": "r²SCAN", "starting_structure": "a calculated one from the Alexandria database"}, "values": {"binding_energy_shift_eV": 0.26, "initial_state_part_eV": -3.92, "screening_part_eV": 4.18, "counted_from": "the valence band's top", "reference_counted_from": "the Fermi level"}, "ground_state": {"method": "r²SCAN", "program": "our DFT code", "energy_above_hull_meV_per_atom": 4, "magnetic_order": "none"}, "notes_on_the_results": {"notes": ["Only the shift is given, since we have no measured line of the reference to set a scale.", "The remaining notes are on the crystal's structure and ground state.", "Learned potentials relaxed some other structures of this formula and put them higher, and DFT didn't calculate them, so one may still be lower."]}, "run_times": {"this_property": ["Our DFT code, r²SCAN DFPT permittivity and Born charges with their ground state (20 atoms, 32 k-points, further k-points of its own for the field's response): 14 s on 16 vCPUs (AMD EPYC).", "pydefect, image-charge correction: 2 s on 4 vCPUs (Intel Xeon).", "Its runs, timed or not, include those on its reference."]}}